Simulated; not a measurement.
{"formula": "Bi2OS2", "space_group": "P4/nmm", "property": "point defect", "of": {"defect": "Sn on Bi's site", "site": ["Bi", "2c", 0.25, 0.25, 0.6331]}, "method": {"name": "HSE06 supercell at one k-point, with the atoms held where r²SCAN+rVV10 left them after a search in PBEsol, and corrected for its size", "program": "VASP 6.6.1, with our DFT code for the band gap and the permittivities, our DFT code for the step to the valence-band top, and pydefect 0.10.1 for the correction", "known_error": "Twenty donors' levels were 0.13 eV from measured ones on average, but the eight deeper than 0.1 eV were 0.3 off and the worst 1.2; it binds localised holes less deeply than our study in r²SCAN, by up to 2 eV in the widest gaps. Any check of this hybrid's levels against measurement, here or in the notes, used r²SCAN's step from the supercell's highest filled level to the valence-band top. None was repeated with the hybrid's own step, which is used here. That step is calculated in our DFT code, and is taken to be the same in VASP."}, "notes": ["Only the nearest neighbours are listed, so longer bonds may be left out.", "The remaining notes are on the crystal's structure and ground state.", "The ground state's two gaps alone don't show whether spin–orbit coupling has inverted the bands.", "Without spin–orbit coupling, the gap in r²SCAN+rVV10 of a compound of Pb, Bi or Po can be far wider than the real one, as it is in PbTe and Bi₂Te₃.", "With spin–orbit coupling a gap in r²SCAN+rVV10 is usually too narrow, unless the bands are inverted, so it needn't be nearer the real one than the gap without."], "caution": "Some of these results are doubtful; see the notes after them.", "structure": {"origin_choice": 2, "cell": {"a": 3.948, "c": 13.913}, "sites": [["Bi", "2c", 0.25, 0.25, 0.0898], ["Bi", "2c", 0.25, 0.25, 0.6331], ["O", "2a", 0.75, 0.25, 0], ["S", "2c", 0.25, 0.25, 0.3924], ["S", "2c", 0.25, 0.25, 0.8129]], "relaxed_in": "r²SCAN+rVV10", "starting_structure": "a calculated one from the Materials Project"}, "values": {"host_band_gap_eV": 1.28, "stable_charges": [1, 0, -1], "transition_levels": [{"charges": "+1/0", "above_valence_band_eV": 0.46, "below_conduction_band_eV": 0.82}, {"charges": "0/-1", "above_valence_band_eV": 0.55, "below_conduction_band_eV": 0.73}]}, "ground_state": {"method": "r²SCAN+rVV10", "program": "our DFT code", "energy_above_hull_meV_per_atom": 0, "magnetic_order": "none"}, "notes_on_the_results": {"notes": ["Charges from +1 to −1 were calculated, in a supercell of 80 atoms whose images lie 11.2 Å apart. There, at one mean-value k-point, away from Γ, VASP relaxed eight defect structures with PBEsol, and then, with r²SCAN+rVV10, the best at each charge that the defect held. A relaxation stops, often at its first step in the second functional, once it is predicted to gain under 4 meV more in the first or 8 meV in the second, and that gain is counted. One that runs out of steps may have up to 50 meV left. The size correction (after Kumagai and Oba) uses a static permittivity of 27 to over 200 by axis. Of two sites it is on the one that is lowest at a charge of −1, by 0.54 eV in PBEsol. Its other charges were started only there, and on another site its levels may differ.", "VASP then ran HSE06 on four of the defect's structures and on the perfect cell, with the atoms held. Those are the states that were stable in r²SCAN or might become so, and the hybrid hasn't tested any other charge. The valence-band top is the perfect cell's highest level, moved by HSE06's own step from its k-point to the true top, and the gap of 1.3 eV is HSE06's by our DFT code. These values leave out spin–orbit coupling, which narrows the ground state's gap by 0.59 eV. The step from the perfect cell's highest filled level to the valence-band top is 0.41 eV, by two HSE06 runs in our DFT code on r²SCAN+rVV10's structures: the perfect supercell at its one k-point, and the crystal's own cell on a k-mesh. Having only one k-point shifts that level, usually downwards through the exact exchange, and counting the step from it cancels that error.", "As the Fermi level rises through the gap, the defect's charge goes from +1 to 0, then −1. (+1/0) lies 0.46 eV above the valence-band top and 0.82 eV below the conduction-band bottom. (0/−1) lies 0.55 eV above the valence-band top and 0.73 eV below the conduction-band bottom.", "Counting from the valence-band top, the study from r²SCAN+rVV10's energies, in the same gap, has (+1/0) unsettled at 0.52 eV; (0/−1) at 0.64 eV. That study's energy at a charge of 0 isn't plain r²SCAN's, whose self-interaction tends to spread a carrier. The trapped hole's energy is taken from its orbital, as calculated in the same structure without that carrier. That study's figures are by VASP.", "At a charge of −1, it has 5 S at 2.51 to 2.82 Å, where Bi had 5 S at 2.50 to 2.81 Å. At a charge of 0, with one unpaired electron and 33% of the atoms' spin on one Sn, it has 5 S at 2.41 to 2.76 Å, where Bi had 5 S at 2.50 to 2.81 Å. At a charge of +1, it has 6 S at 2.41 to 2.86 Å, where Bi had 5 S at 2.50 to 2.81 Å.", "With self-interaction taken out, the study in r²SCAN traps a hole 0.64 eV from the valence-band top, at a charge of 0. Methods can differ by half an eV or more on such a carrier, even on one structure.", "The charge 0 is stable by only 0.05 eV, which is within this method's error, so it may not be stable at all."]}, "run_times": {"this_property": ["Our DFT code, r²SCAN single point, 2 runs (10 atoms): 5 s (50 k-points) and 6 s (196 k-points) on 4 vCPUs.", "Our DFT code, r²SCAN single point with band energies, 7 runs (10 atoms): from 5 s (50 k-points, bands at 7 k-points) to 9 s (50 k-points, bands at 10 k-points) on 4 vCPUs, summing to 52 s.", "Our DFT code, HSE06 single point with band energies (10 atoms, 98 k-points, bands at 2 k-points): 31 s on 16 vCPUs (AMD EPYC).", "Our DFT code, r²SCAN DFPT Γ-point phonons, permittivity and Born charges with their ground state (10 atoms, 128 k-points, 672-point k-mesh for the field's response in a reduced basis): 4.5 min on 16 vCPUs (AMD EPYC).", "Our DFT code, r²SCAN DFPT Γ-point phonons with their ground state (10 atoms, 400 k-points): 4.0 min on 16 vCPUs (AMD EPYC).", "pydefect, finite-size charge corrections, 16 runs: 3 to 6 s each on 4 vCPUs, summing to 62 s.", "Our DFT code, HSE06 single point of the perfect supercell for the step to the valence-band top (80 atoms, 1 k-point): 51 s on 16 vCPUs (Intel Xeon).", "Our DFT code, HSE06 single point with band edges for the step to the valence-band top (10 atoms, 98 k-points): 49 s on 16 vCPUs (Intel Xeon).", "Its runs, timed or not, include those on the perfect crystal, and the semilocal search for the defect's structures."]}}